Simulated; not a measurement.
{"material": "amorphous SiO₂/largely crystalline HfO₂ with an oxide layer of 75% P and 25% La", "family": "dipole layers between amorphous silica and largely crystalline hafnia", "design": {"dopant": "La", "codopant": "P", "share": 75}, "added_cations_1e14_per_cm2": {"La": 1.81, "P": 5.44}, "method": "Learned potentials made this structure. NEP89 quenched the two films, and PET-MAD relaxed them, and then, with every mass set to 25 u, melted the middle of the stack at 5000 K, held it at 3200 K for 4.5 ps, cooled it to 1400 K in 9 ps and then to 100 K, and relaxed it. r²SCAN at 500 eV (PAW, Γ point, dipole correction) then relaxed it for up to 12 steps, towards 0.12 eV/Å. Atoms tagged 0 stayed where the potentials put them, and those tagged 2 moved as one body. The undoped stacks' and crystalline oxides' values were calculated beforehand in the DFT code, with the same PAW files. A threshold shift is the vacuum step of a blank, which is the same stack with a layer of HfO₂, less this stack's. In trials with P alone, no chain of bonds joined the silica to the hafnia in 3 of 16 cells. The shift of such a cell is that of two separate faces with the oxide between them, and not of a bonded gate stack.", "check_against_measurements": "This method missed its check: for six elements, differences between mean shifts were 0.32 V off, where 0.25 was allowed and predicting no change gives 0.44. That supports a large change's direction, and not its size. The other quantities are unchecked. No measured shift was compared for P.", "limits": "There is no silicon channel, gate metal or fixed charge, and the layer was put at the interface by hand. The potentials have no explicit long-range electrostatics. PET-MAD's energies favour large dipoles more than r²SCAN's do, so it probably exaggerates differences between layers. The slab's free faces can set its gap. The melt's height is fixed by an assumed volume for each oxide, which the added thickness mostly repeats.", "note": "This is one small glass. Its step scatters from glass to glass by 0.6 to 1.2 V, depending on the layer, so only the mean of many is a prediction. A state's shares are as the DFT code divides it among the atoms, and another division would give other shares.", "zero_of_the_shifts": "The blank only adds HfO₂ to HfO₂, which should shift nothing, yet its vacuum step lies 0.26 ± 0.05 V from that of the stack with no layer, for an unknown cause. So the zero of these shifts is unsure by about that much, and those from the blank were mostly more negative than the measured ones.", "threshold_shift_of_all_cells_V": {"mean": -0.51, "standard_error": 0.103, "cells": 127, "mean_from_the_stack_with_no_layer": -0.246}, "r2SCAN": {"vacuum_step_hafnia_less_silica_eV": -0.995, "slab_gap_eV": 4.175, "highest_filled_state_shares": {"O": 0.93, "Si": 0.0, "Hf": 0.0, "La": 0.0, "P": 0.06}, "lowest_empty_state_shares": {"O": 0.38, "Si": 0.0, "Hf": 0.62, "La": 0.0, "P": 0.0}, "threshold_shift_V": -0.796, "largest_force_left_eV_per_angstrom": 0.115, "dopants": {"La": {"effective_coordination_number": 3.97, "oxygen_bond_angstrom": 2.313, "share_of_its_oxygens_on_Si": 0.57, "share_of_its_oxygens_on_Hf": 0.0}, "P": {"effective_coordination_number": 3.81, "oxygen_bond_angstrom": 1.537, "share_of_its_oxygens_on_Si": 0.1, "share_of_its_oxygens_on_Hf": 0.4}}, "Si_O_Si_bridges": 45, "oxygens_on_one_Si": 6, "O_O_bonds": 0}, "structure_from_the_learned_potentials": {"cell_angstrom": [10.5, 10.5, 30.0], "elements": "O O Si O Si O Si O O O O Si O Si O O Si O O O O O O Si O O O O Si O O O Si Si Si O O Si O O Si O Si O O Si Si O O Si O Si Si O Si Si O O O O O O O O O O O Si O O Si Si Hf O O Hf O Hf Hf O O O O O O Hf O Hf O O O O O Hf Hf O Hf Hf O O Hf Hf O O Hf Hf Hf O O Hf O Hf O O O O O O Hf Hf O O O Hf O Hf O O O O O O O O O O O O Hf O O O Hf Hf O La O O O O O P P O P La O O O O P O O P O O P O O O", "tags": "11100011000100101010111111001111011110100100110001010000101110011011010122222211221222221121222212211121121121211122221212121121112111112112112111111111111111111111111111", "positions_angstrom": [[7.386, 2.898, 10.263], [3.381, 5.901, 9.561], [10.477, 6.951, 12.948], [10.055, 2.446, 8.88], [4.059, 4.326, 5.93], [10.076, 6.903, 7.722], [4.313, 6.884, 10.408], [9.277, 5.005, 9.725], [9.13, 8.247, 5.844], [6.52, 6.773, 7.685], [8.006, 0.011, 5.776], [1.806, 8.269, 11.035], [5.602, 4.932, 5.864], [1.937, 6.441, 5.622], [1.168, 7.615, 9.68], [5.473, 0.71, 6.513], [6.037, 5.076, 11.481], [7.048, 4.171, 7.917], [7.443, 5.832, 11.449], [9.766, 10.467, 7.628], [8.982, 0.52, 10.17], [5.529, 7.845, 9.776], [1.614, 9.866, 11.1], [3.816, 1.829, 9.178], [5.316, 2.285, 8.781], [9.708, 6.897, 11.532], [3.003, 5.303, 5.084], [2.064, 6.485, 7.248], [8.991, 0.718, 11.803], [8.28, 2.077, 12.43], [3.105, 3.196, 9.668], [4.908, 6.205, 11.772], [3.913, 1.186, 6.357], [8.664, 6.301, 10.507], [6.363, 3.443, 9.156], [5.939, 1.184, 11.719], [1.413, 7.505, 12.402], [9.46, 9.825, 6.138], [5.619, 4.658, 9.957], [7.665, 1.368, 7.97], [1.809, 9.397, 5.88], [8.113, 7.562, 9.59], [6.841, 5.403, 6.862], [6.835, 9.361, 7.889], [8.275, 9.955, 12.463], [10.426, 3.84, 9.656], [6.793, 7.977, 8.744], [0.389, 10.054, 5.355], [3.007, 0.001, 5.647], [2.862, 0.34, 11.587], [3.948, 2.685, 5.638], [2.793, 4.563, 8.846], [1.074, 7.456, 8.083], [0.328, 6.162, 5.318], [9.141, 1.09, 8.645], [9.542, 6.713, 6.196], [0.982, 3.156, 13.694], [3.537, 4.511, 7.411], [3.749, 0.612, 10.218], [6.129, 3.774, 12.416], [1.166, 4.57, 8.88], [3.166, 1.264, 7.802], [1.465, 8.93, 7.443], [0.337, 3.4, 11.163], [3.415, 8.104, 10.908], [2.218, 7.992, 5.118], [10.465, 1.022, 12.432], [6.862, 2.452, 11.771], [8.254, 5.712, 6.082], [2.328, 1.81, 11.966], [6.946, 0.243, 7.019], [0.871, 2.366, 12.291], [9.889, 8.797, 24.478], [2.885, 2.3, 22.909], [8.134, 4.704, 24.905], [8.137, 0.89, 23.39], [9.883, 2.302, 22.906], [4.636, 0.89, 23.393], [4.667, 5.514, 19.372], [5.957, 9.827, 20.296], [2.885, 7.548, 22.893], [1.137, 9.942, 24.91], [0.912, 8.804, 21.009], [8.14, 9.946, 24.911], [9.887, 5.02, 23.09], [6.388, 8.799, 24.482], [6.386, 10.274, 23.101], [1.138, 6.135, 23.373], [6.514, 6.635, 19.271], [6.002, 4.154, 20.093], [4.634, 9.945, 24.916], [1.161, 6.245, 21.207], [9.892, 7.548, 22.89], [2.887, 3.553, 24.491], [6.386, 3.556, 24.486], [8.135, 2.26, 24.862], [2.768, 2.405, 20.724], [9.885, 3.554, 24.488], [9.888, 10.274, 23.094], [6.607, 2.207, 16.282], [4.433, 10.278, 19.186], [7.903, 5.176, 19.555], [4.638, 2.258, 24.866], [3.178, 4.121, 19.737], [6.607, 8.027, 20.759], [1.137, 0.889, 23.388], [1.181, 5.01, 19.433], [0.901, 3.508, 20.687], [1.137, 7.499, 24.849], [9.872, 7.56, 20.662], [1.137, 4.698, 24.906], [3.481, 7.424, 17.208], [10.144, 0.92, 19.259], [8.934, 2.349, 16.986], [6.387, 5.021, 23.085], [8.14, 7.506, 24.844], [6.382, 2.301, 22.906], [2.889, 5.018, 23.092], [2.72, 7.705, 20.832], [8.137, 6.139, 23.371], [0.373, 3.752, 17.962], [4.638, 4.702, 24.907], [8.131, 6.312, 21.282], [2.886, 8.796, 24.481], [1.189, 1.07, 21.319], [9.856, 2.099, 20.772], [1.132, 2.255, 24.863], [2.6, 6.551, 19.123], [1.416, 7.286, 16.814], [3.117, 9.596, 20.52], [6.389, 7.551, 22.892], [4.449, 5.775, 17.441], [9.81, 5.922, 19.306], [4.176, 2.38, 15.557], [8.118, 1.112, 21.329], [8.43, 3.503, 20.493], [4.64, 7.505, 24.844], [4.556, 6.675, 21.139], [6.599, 2.283, 20.708], [2.887, 10.273, 23.097], [8.376, 8.779, 20.582], [4.684, 1.589, 20.991], [4.637, 6.137, 23.372], [1.196, 10.288, 19.6], [2.057, 9.41, 17.817], [5.759, 9.513, 12.02], [9.769, 7.838, 14.031], [0.021, 8.471, 18.689], [7.466, 4.198, 17.712], [4.908, 0.744, 17.452], [5.523, 0.256, 15.119], [0.791, 8.588, 17.342], [7.486, 2.701, 17.478], [7.081, 1.898, 18.703], [0.83, 4.463, 14.522], [8.84, 9.636, 14.787], [4.428, 8.348, 18.654], [10.468, 9.33, 16.343], [3.748, 10.135, 12.689], [0.735, 1.785, 16.305], [5.873, 9.2, 15.482], [7.012, 9.222, 16.464], [10.183, 4.028, 15.585], [10.452, 2.929, 16.741], [0.082, 5.411, 13.533], [2.029, 4.99, 15.157], [5.128, 1.451, 16.124], [2.714, 1.182, 19.189], [4.573, 8.496, 15.854], [6.41, 8.703, 14.136]]}, "structure_after_r2SCAN": {"cell_angstrom": [10.5, 10.5, 30.0], "elements": "O O Si O Si O Si O O O O Si O Si O O Si O O O O O O Si O O O O Si O O O Si Si Si O O Si O O Si O Si O O Si Si O O Si O Si Si O Si Si O O O O O O O O O O O Si O O Si Si Hf O O Hf O Hf Hf O O O O O O Hf O Hf O O O O O Hf Hf O Hf Hf O O Hf Hf O O Hf Hf Hf O O Hf O Hf O O O O O O Hf Hf O O O Hf O Hf O O O O O O O O O O O O Hf O O O Hf Hf O La O O O O O P P O P La O O O O P O O P O O P O O O", "tags": "11100011000100101010111111001111011110100100110001010000101110011011010122222211221222221121222212211121121121211122221212121121112111112112112111111111111111111111111111", "positions_angstrom": [[7.397, 2.922, 10.253], [3.365, 5.921, 9.556], [10.468, 6.981, 12.966], [10.055, 2.446, 8.88], [4.059, 4.326, 5.93], [10.076, 6.903, 7.722], [4.297, 6.907, 10.405], [9.289, 5.031, 9.747], [9.13, 8.247, 5.844], [6.52, 6.773, 7.685], [8.006, 0.011, 5.776], [1.793, 8.285, 11.038], [5.602, 4.932, 5.864], [1.937, 6.441, 5.622], [1.158, 7.625, 9.681], [5.473, 0.71, 6.513], [6.012, 5.08, 11.476], [7.048, 4.171, 7.917], [7.414, 5.845, 11.432], [9.766, 10.467, 7.628], [8.976, 0.518, 10.173], [5.518, 7.852, 9.763], [1.584, 9.88, 11.129], [3.802, 1.84, 9.182], [5.309, 2.283, 8.784], [9.653, 6.957, 11.573], [3.003, 5.303, 5.084], [2.064, 6.485, 7.248], [8.973, 0.702, 11.81], [8.248, 2.057, 12.43], [3.1, 3.211, 9.668], [4.887, 6.216, 11.763], [3.913, 1.186, 6.357], [8.657, 6.32, 10.523], [6.355, 3.446, 9.154], [5.917, 1.207, 11.627], [1.403, 7.499, 12.393], [9.46, 9.825, 6.138], [5.594, 4.649, 9.954], [7.665, 1.368, 7.97], [1.809, 9.397, 5.88], [8.113, 7.572, 9.587], [6.841, 5.403, 6.862], [6.835, 9.361, 7.889], [8.27, 9.937, 12.479], [10.418, 3.843, 9.666], [6.793, 7.977, 8.744], [0.389, 10.054, 5.355], [3.007, 0.001, 5.647], [2.818, 0.376, 11.614], [3.948, 2.685, 5.638], [2.786, 4.576, 8.846], [1.074, 7.456, 8.083], [0.328, 6.162, 5.318], [9.141, 1.09, 8.645], [9.542, 6.713, 6.196], [0.842, 3.16, 13.754], [3.537, 4.511, 7.411], [3.685, 0.641, 10.234], [6.13, 3.78, 12.409], [1.158, 4.565, 8.878], [3.166, 1.264, 7.802], [1.465, 8.93, 7.443], [0.312, 3.408, 11.178], [3.405, 8.13, 10.904], [2.218, 7.992, 5.118], [10.436, 1.028, 12.451], [6.853, 2.463, 11.749], [8.254, 5.712, 6.082], [2.29, 1.843, 12.026], [6.946, 0.243, 7.019], [0.821, 2.388, 12.332], [10.017, 9.158, 24.783], [3.013, 2.66, 23.215], [8.262, 5.064, 25.21], [8.266, 1.25, 23.695], [10.012, 2.662, 23.212], [4.764, 1.25, 23.698], [4.77, 5.894, 19.618], [6.006, 10.115, 20.662], [3.014, 7.908, 23.198], [1.265, 10.302, 25.215], [1.007, 9.171, 21.296], [8.268, 10.306, 25.216], [10.016, 5.381, 23.396], [6.516, 9.159, 24.787], [6.514, 10.635, 23.406], [1.267, 6.496, 23.678], [6.623, 6.993, 19.552], [6.12, 4.499, 20.296], [4.762, 10.306, 25.221], [1.275, 6.598, 21.506], [10.02, 7.908, 23.196], [3.016, 3.914, 24.796], [6.515, 3.917, 24.791], [8.263, 2.62, 25.167], [2.876, 2.77, 20.997], [10.014, 3.914, 24.794], [10.017, 10.635, 23.4], [6.944, 2.445, 16.576], [4.584, 10.708, 19.478], [8.016, 5.526, 19.83], [4.766, 2.618, 25.172], [3.286, 4.51, 20.033], [6.721, 8.349, 21.081], [1.265, 1.249, 23.694], [1.314, 5.4, 19.684], [1.001, 3.866, 20.887], [1.265, 7.86, 25.154], [9.969, 7.918, 20.959], [1.266, 5.058, 25.212], [3.53, 7.874, 17.436], [10.285, 1.32, 19.546], [9.244, 2.65, 17.308], [6.515, 5.382, 23.39], [8.268, 7.866, 25.149], [6.51, 2.661, 23.211], [3.017, 5.378, 23.398], [2.8, 8.057, 21.165], [8.266, 6.499, 23.676], [0.576, 4.26, 18.113], [4.767, 5.063, 25.212], [8.238, 6.654, 21.579], [3.015, 9.157, 24.786], [1.315, 1.43, 21.613], [9.977, 2.459, 21.082], [1.261, 2.615, 25.168], [2.752, 6.99, 19.42], [1.437, 7.589, 17.123], [3.205, 9.894, 20.677], [6.517, 7.911, 23.197], [4.535, 6.243, 17.705], [9.924, 6.269, 19.616], [4.544, 3.002, 15.952], [8.241, 1.48, 21.635], [8.538, 3.889, 20.846], [4.769, 7.865, 25.149], [4.678, 7.049, 21.413], [6.741, 2.666, 20.999], [3.015, 10.633, 23.402], [8.48, 9.135, 20.926], [4.807, 1.966, 21.263], [4.766, 6.497, 23.677], [1.301, 10.632, 19.846], [2.003, 9.797, 17.965], [5.726, 9.554, 12.028], [9.82, 7.885, 14.082], [0.071, 8.821, 18.986], [7.741, 4.491, 17.99], [5.102, 1.275, 17.812], [5.506, 0.704, 15.431], [0.766, 8.894, 17.592], [7.789, 2.988, 17.779], [7.365, 2.224, 19.024], [0.847, 4.538, 14.501], [8.802, 9.631, 14.858], [4.57, 8.926, 18.668], [10.347, 9.499, 16.576], [3.723, 10.18, 12.706], [1.108, 2.193, 16.655], [5.801, 9.623, 15.637], [6.974, 9.498, 16.572], [10.33, 4.232, 15.721], [10.715, 3.291, 16.981], [0.008, 5.433, 13.529], [2.123, 5.092, 14.922], [5.36, 1.926, 16.466], [2.824, 1.547, 19.475], [4.493, 8.912, 15.948], [6.307, 9.183, 14.255]]}, "run_times": ["melt and quench of 2 cells with the learned potential PET-MAD, 64 runs (170 atoms): 2,454 to 5,757 s each on 4 vCPUs (AMD EPYC, Intel Xeon).", "r²SCAN relaxation, 128 runs (170 atoms): 108 to 1,222 s each on 16 vCPUs (AMD EPYC, Intel Xeon).", "HSE06 single point, 4 runs (170 atoms): 408 to 921 s each on 16 vCPUs (AMD EPYC, Intel Xeon)."]}